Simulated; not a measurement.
{"material": "amorphous Mg₀.₉Hf₀.₁O₁.₁ on monolayer WSe₂", "family": "amorphous insulators on monolayer channels", "design": {"channel": "WSe2", "host": "Mg", "guest": "Hf", "share": 0.1, "nitrogen": 0}, "what": "one periodic stack of amorphous Mg₀.₉Hf₀.₁O₁.₁ and monolayer WSe₂, with two interfaces", "formula": "Hf7Mg64W12H8O82Se24", "method": "A stack is periodic, with one perfect trigonal prismatic sheet of 12 formula units between the two faces of a film of the insulator. The film was melted and quenched alone by the learned potential PET-MAD, with every mass set to 25 u, and four hydrogens on each face, which extra anions balance (two H₂O in an oxide). Restraints kept it within 21 Å, the anions apart, and each hydrogen on an anion near its face. That potential, with D3's dispersion, laid the sheet on the film and set the stack's height. Then r²SCAN+rVV10 relaxed its atoms for up to about eight steps at Γ, and r²SCAN at one other k-point lined up the sheet and the film's middle by the potentials at their atoms. The insulator's edges are medians over 6 cells of the glass alone, which PET-MAD quenched and r²SCAN relaxed. They are from PBE0 with 1/ε∞ of exact exchange, in one snapshot of PET-MAD's zero-point and 300 K vibrations. The sheet is cut from the 2H crystal, as r²SCAN+rVV10 relaxes that. Its edges are the free sheet's in HSE06, each moved as spin–orbit coupling moves r²SCAN's. The code is our DFT code, but for the crystal, the spin–orbit shifts and the glass's ε∞, which are VASP's.", "check_against_measurements": {"summary": "This method failed its check, against 20 barriers for holes by photoemission on MoS₂ and WS₂ of one or more layers. A change of insulator was 1.31 eV off (root mean square), where 0.5 was allowed and predicting no change gives 1.28. The values were 1.0 eV off, and the worst, one each of TiO₂ and ZnO, 2.5 eV. Three changes of channel on silica were 0.95 eV off, against 0.57. Six conduction edges by internal photoemission were from 0.4 eV too low to 1.4 eV too high. These figures are from before hydrogen was tethered to the anions in the melt. The channel's gap, which the barrier for electrons subtracts, is unchecked, as are the density, the permittivity and the bonds.", "properties": {}}, "caveats": ["The barriers rest on the dipoles of the film's faces, which the potential and the assumed amount of hydrogen set, and the standard errors leave that out. The potential feels no long-range field, and nothing keeps a film unpolarised. So a stack's barriers are for the film's middle, between faces whose own can differ by 2 eV. An insulator that is grown on a sheet may meet it quite differently, and its screening of the sheet's gap isn't included.", "A stack has a gap if r²SCAN gives it over 0.3 eV at its one k-point. The others are averaged in, and the mean is unsound if they are the majority.", "By our own rule, a cell is partly crystallised if its cations' strongest Bragg peak is over half a perfect crystal's. Glassy ones have 0.15 to 0.4 of it, and some lie between.", "The hybrid's gaps of these glasses can miss those of real films by about 2 eV either way. Silica's is 9.9 eV against a measured 8.9 (Afanas'ev and Stesmans, 2000).", "The quick quench leaves defects in some films, such as molecules of water, or silicon with under four anions."], "this_stack": {"electron_barrier_ev": 2.05, "hole_barrier_ev": 2.041, "r2scan_gap_at_one_k_point_ev": 1.795}, "mean_of_all_stacks": {"electron_barrier_ev": 2.416, "hole_barrier_ev": 1.674, "percent_with_a_gap": 100.0}, "partly_crystallised": false, "strongest_bragg_peak_of_the_cations": 0.351, "closest_pair_across_without_hydrogen": {"atoms": "Se–Mg", "angstrom": 2.91}, "hydrogens_on_no_anion": 0, "oxygens_with_two_or_more_hydrogens": 0, "quench_ps": 15.0, "structure_from_learned_potential": {"lattice_angstrom": [[11.424, 0.0, 0.0], [-5.712, 9.894, 0.0], [0.0, 0.0, 25.586]], "sites_fractional": [["W", 0.1716, 0.6391, 0.0712], ["Se", 0.8375, 0.305, 0.0059], ["Se", 0.8375, 0.3047, 0.1359], ["W", 0.3384, 0.9713, 0.0713], ["Se", 0.0053, 0.6385, 0.0061], ["Se", 0.0039, 0.6359, 0.1366], ["W", 0.1719, 0.1383, 0.0709], ["Se", 0.8396, 0.8045, 0.0091], ["Se", 0.8367, 0.8037, 0.1359], ["W", 0.3383, 0.4723, 0.0702], ["Se", 0.0041, 0.1382, 0.0067], ["Se", 0.0054, 0.1395, 0.1359], ["W", 0.5043, 0.8053, 0.0711], ["Se", 0.1709, 0.4725, 0.0057], ["Se", 0.1718, 0.4718, 0.1357], ["W", 0.503, 0.3029, 0.0692], ["Se", 0.1717, 0.9702, 0.0069], ["Se", 0.1724, 0.9728, 0.1368], ["W", 0.6683, 0.6358, 0.0709], ["Se", 0.3365, 0.3044, 0.0048], ["Se", 0.3393, 0.3057, 0.1346], ["W", 0.8373, 0.973, 0.0715], ["Se", 0.5048, 0.6392, 0.0055], ["Se", 0.5036, 0.638, 0.1359], ["W", 0.6706, 0.1379, 0.0706], ["Se", 0.3379, 0.805, 0.006], ["Se", 0.3381, 0.805, 0.1367], ["W", 0.8378, 0.4713, 0.0707], ["Se", 0.5039, 0.1361, 0.0049], ["Se", 0.5047, 0.1391, 0.1356], ["W", 0.0071, 0.8039, 0.0724], ["Se", 0.6715, 0.4716, 0.0049], ["Se", 0.6671, 0.4673, 0.1341], ["W", 0.0045, 0.3058, 0.0709], ["Se", 0.6712, 0.9714, 0.0059], ["Se", 0.6707, 0.9723, 0.1361], ["O", 0.056, 0.7361, 0.2799], ["O", 0.9206, 0.1973, 0.4804], ["O", 0.5432, 0.4732, 0.7864], ["O", 0.3155, 0.6211, 0.2895], ["Mg", 0.2644, 0.6833, 0.7008], ["Mg", 0.0324, 0.1851, 0.7582], ["Mg", 0.2751, 0.1333, 0.7111], ["Mg", 0.1181, 0.1894, 0.3137], ["Mg", 0.5517, 0.1374, 0.3005], ["Mg", 0.3602, 0.3206, 0.8013], ["O", 0.1266, 0.4494, 0.5478], ["O", 0.7105, 0.3549, 0.3089], ["Mg", 0.4852, 0.1766, 0.4382], ["O", 0.6816, 0.4013, 0.7096], ["Hf", 0.8044, 0.995, 0.3163], ["Mg", 0.3162, 0.9289, 0.3514], ["O", 0.9865, 0.278, 0.8871], ["O", 0.2327, 0.2935, 0.736], ["O", 0.4596, 0.805, 0.6697], ["Mg", 0.023, 0.7619, 0.7108], ["O", 0.6616, 0.8086, 0.5919], ["Mg", 0.7982, 0.4621, 0.6475], ["Mg", 0.1643, 0.3162, 0.6676], ["O", 0.2566, 0.7598, 0.4898], ["Mg", 0.3936, 0.3421, 0.6], ["Hf", 0.6251, 0.8206, 0.438], ["Mg", 0.0817, 0.5217, 0.6179], ["O", 0.0415, 0.3553, 0.783], ["O", 0.9736, 0.0206, 0.7977], ["O", 0.964, 0.9726, 0.296], ["O", 0.5477, 0.3545, 0.4052], ["O", 0.9461, 0.5485, 0.5617], ["Hf", 0.0168, 0.8456, 0.3279], ["Mg", 0.6231, 0.0427, 0.3874], ["Mg", 0.1676, 0.058, 0.4041], ["O", 0.7879, 0.8554, 0.4873], ["Mg", 0.3164, 0.913, 0.6257], ["O", 0.1903, 0.7407, 0.3722], ["Mg", 0.7418, 0.1763, 0.4778], ["O", 0.6572, 0.8064, 0.3045], ["Mg", 0.8656, 0.2899, 0.8272], ["Mg", 0.3416, 0.9907, 0.7775], ["O", 0.484, 0.0856, 0.3736], ["Mg", 0.1582, 0.066, 0.5835], ["O", 0.0639, 0.0232, 0.8924], ["O", 0.4676, 0.7552, 0.8677], ["Mg", 0.7421, 0.4361, 0.5333], ["Mg", 0.9729, 0.4552, 0.7384], ["Hf", 0.0295, 0.2386, 0.5475], ["O", 0.558, 0.6041, 0.6778], ["Mg", 0.5358, 0.4831, 0.4502], ["O", 0.845, 0.6665, 0.3529], ["Mg", 0.5221, 0.1722, 0.5587], ["O", 0.6306, 0.2536, 0.4945], ["O", 0.78, 0.2417, 0.4001], ["O", 0.6045, 0.9842, 0.4669], ["O", 0.075, 0.0993, 0.5171], ["O", 0.3626, 0.1936, 0.556], ["O", 0.9576, 0.9054, 0.6014], ["Mg", 0.9559, 0.9874, 0.6729], ["Hf", 0.0203, 0.6645, 0.8236], ["Mg", 0.7345, 0.5049, 0.776], ["Mg", 0.1452, 0.4381, 0.8577], ["O", 0.4782, 0.9778, 0.5758], ["Mg", 0.6111, 0.9217, 0.8251], ["Mg", 0.9334, 0.2061, 0.4029], ["O", 0.1942, 0.9194, 0.5718], ["Mg", 0.5693, 0.7483, 0.7242], ["O", 0.6434, 0.7807, 0.795], ["Mg", 0.3036, 0.7063, 0.4215], ["O", 0.8856, 0.5394, 0.4373], ["Mg", 0.4749, 0.7868, 0.3073], ["O", 0.6533, 0.3346, 0.5995], ["O", 0.9909, 0.7664, 0.5051], ["Mg", 0.6664, 0.6507, 0.3327], ["Mg", 0.6006, 0.6633, 0.5408], ["O", 0.4333, 0.5233, 0.5744], ["Mg", 0.3385, 0.4657, 0.2872], ["O", 0.9543, 0.2012, 0.3251], ["Mg", 0.24, 0.4583, 0.7614], ["Mg", 0.4451, 0.3282, 0.3411], ["O", 0.3411, 0.3944, 0.4704], ["Mg", 0.0383, 0.5576, 0.3937], ["O", 0.6894, 0.5689, 0.5029], ["Mg", 0.081, 0.5695, 0.5034], ["O", 0.3061, 0.1346, 0.7908], ["Mg", 0.7316, 0.3865, 0.3917], ["Mg", 0.4477, 0.8656, 0.5144], ["Mg", 0.5301, 0.4404, 0.7094], ["Mg", 0.9472, 0.0169, 0.4551], ["O", 0.3696, 0.6477, 0.7604], ["Mg", 0.8469, 0.2014, 0.6557], ["Mg", 0.3212, 0.7423, 0.8163], ["O", 0.4784, 0.7043, 0.4913], ["Mg", 0.4864, 0.6077, 0.8181], ["Mg", 0.5187, 0.9745, 0.7138], ["O", 0.9882, 0.4824, 0.3247], ["Mg", 0.8811, 0.5575, 0.296], ["Mg", 0.6124, 0.4145, 0.2572], ["Mg", 0.9186, 0.8347, 0.9091], ["O", 0.4151, 0.2803, 0.6677], ["Mg", 0.2736, 0.2083, 0.4956], ["O", 0.8882, 0.7019, 0.7707], ["O", 0.8677, 0.455, 0.8032], ["O", 0.3054, 0.4399, 0.8342], ["Mg", 0.4226, 0.6163, 0.6372], ["O", 0.202, 0.0078, 0.3381], ["O", 0.3857, 0.0283, 0.6957], ["O", 0.1011, 0.6508, 0.7405], ["O", 0.1763, 0.858, 0.8129], ["O", 0.0863, 0.1699, 0.411], ["O", 0.2908, 0.0681, 0.4562], ["O", 0.2287, 0.5129, 0.664], ["O", 0.9828, 0.1683, 0.6858], ["Hf", 0.0116, 0.7501, 0.5876], ["O", 0.7888, 0.8912, 0.8966], ["O", 0.2835, 0.3401, 0.3483], ["O", 0.5261, 0.4936, 0.2979], ["O", 0.8743, 0.6637, 0.6476], ["Mg", 0.192, 0.8924, 0.4952], ["O", 0.4556, 0.228, 0.2727], ["O", 0.6557, 0.1015, 0.6678], ["O", 0.9386, 0.6946, 0.8842], ["O", 0.7859, 0.989, 0.3945], ["O", 0.4115, 0.9235, 0.2854], ["O", 0.4628, 0.9223, 0.7855], ["O", 0.159, 0.5094, 0.4344], ["Hf", 0.8502, 0.6986, 0.4471], ["O", 0.9902, 0.8839, 0.4115], ["O", 0.1528, 0.6087, 0.8509], ["Mg", 0.8441, 0.2885, 0.3188], ["Mg", 0.9026, 0.0675, 0.8617], ["Mg", 0.6049, 0.9421, 0.6195], ["Mg", 0.8271, 0.8402, 0.7721], ["Mg", 0.1283, 0.0022, 0.8199], ["O", 0.8595, 0.1194, 0.5848], ["Mg", 0.1615, 0.6443, 0.3005], ["Mg", 0.2188, 0.3722, 0.4127], ["O", 0.6895, 0.0821, 0.3069], ["O", 0.104, 0.9623, 0.6968], ["O", 0.7783, 0.5739, 0.2401], ["O", 0.4858, 0.8168, 0.3854], ["Mg", 0.8345, 0.936, 0.5597], ["Mg", 0.3164, 0.5176, 0.5173], ["O", 0.1767, 0.25, 0.5997], ["O", 0.9289, 0.3996, 0.6636], ["O", 0.6482, 0.6628, 0.4118], ["Mg", 0.5633, 0.2268, 0.6703], ["O", 0.7772, 0.865, 0.7005], ["O", 0.1533, 0.7224, 0.6337], ["O", 0.2167, 0.2899, 0.2506], ["Mg", 0.7385, 0.7294, 0.6489], ["O", 0.7633, 0.0994, 0.8301], ["H", 0.3628, 0.899, 0.2529], ["H", 0.8108, 0.6481, 0.2164], ["H", 0.1756, 0.2751, 0.2167], ["H", 0.3683, 0.1899, 0.2562], ["H", 0.9586, 0.2787, 0.9225], ["H", 0.4353, 0.743, 0.903], ["H", 0.1277, 0.0713, 0.9197], ["H", 0.6928, 0.8291, 0.8938]]}, "structure_after_r2scan": {"lattice_angstrom": [[11.424, 0.0, 0.0], [-5.712, 9.894, 0.0], [0.0, 0.0, 25.586]], "sites_fractional": [["W", 0.1323, 0.5767, 0.0736], ["Se", 0.7994, 0.2429, 0.0086], ["Se", 0.7991, 0.2426, 0.139], ["W", 0.2997, 0.909, 0.0734], ["Se", 0.9663, 0.5758, 0.0076], ["Se", 0.9666, 0.5754, 0.1395], ["W", 0.1318, 0.0754, 0.0734], ["Se", 0.7997, 0.7426, 0.0095], ["Se", 0.799, 0.7441, 0.1375], ["W", 0.3002, 0.4093, 0.0734], ["Se", 0.9654, 0.077, 0.0085], ["Se", 0.9666, 0.0766, 0.1394], ["W", 0.4664, 0.7424, 0.0739], ["Se", 0.1336, 0.4106, 0.0087], ["Se", 0.1335, 0.4104, 0.1386], ["W", 0.4649, 0.2401, 0.0719], ["Se", 0.1321, 0.9079, 0.0085], ["Se", 0.1331, 0.9092, 0.1391], ["W", 0.6308, 0.5742, 0.0735], ["Se", 0.2979, 0.2418, 0.0075], ["Se", 0.3006, 0.2413, 0.1378], ["W", 0.7993, 0.9116, 0.0736], ["Se", 0.4659, 0.5761, 0.008], ["Se", 0.4656, 0.575, 0.1394], ["W", 0.632, 0.075, 0.0735], ["Se", 0.2998, 0.7422, 0.0082], ["Se", 0.2995, 0.743, 0.1391], ["W", 0.8005, 0.4105, 0.0737], ["Se", 0.466, 0.0736, 0.0073], ["Se", 0.4657, 0.0759, 0.1385], ["W", 0.967, 0.7408, 0.074], ["Se", 0.6335, 0.4093, 0.0077], ["Se", 0.6289, 0.4051, 0.1374], ["W", 0.9664, 0.2429, 0.0739], ["Se", 0.6324, 0.9089, 0.0081], ["Se", 0.6325, 0.9097, 0.1394], ["O", 0.0655, 0.7543, 0.274], ["O", 0.9303, 0.2121, 0.4779], ["O", 0.5527, 0.4863, 0.7869], ["O", 0.3222, 0.6398, 0.2844], ["Mg", 0.2716, 0.6956, 0.7011], ["Mg", 0.0422, 0.1967, 0.7591], ["Mg", 0.2848, 0.1468, 0.7114], ["Mg", 0.1263, 0.2058, 0.315], ["Mg", 0.5569, 0.1522, 0.2993], ["Mg", 0.37, 0.3331, 0.8015], ["O", 0.1394, 0.4653, 0.5467], ["O", 0.7133, 0.366, 0.3069], ["Mg", 0.4932, 0.1902, 0.4368], ["O", 0.6921, 0.4143, 0.7106], ["Hf", 0.8103, 0.0104, 0.3129], ["Mg", 0.3208, 0.9473, 0.3488], ["O", 0.9988, 0.2882, 0.8887], ["O", 0.2422, 0.3051, 0.7364], ["O", 0.4685, 0.8176, 0.6693], ["Mg", 0.0295, 0.7735, 0.7136], ["O", 0.6772, 0.8255, 0.5927], ["Mg", 0.8078, 0.4752, 0.6483], ["Mg", 0.1729, 0.3264, 0.6674], ["O", 0.2663, 0.7761, 0.488], ["Mg", 0.4024, 0.3553, 0.5995], ["Hf", 0.633, 0.8356, 0.4367], ["Mg", 0.0926, 0.5342, 0.6179], ["O", 0.0498, 0.3663, 0.7839], ["O", 0.9829, 0.0344, 0.8007], ["O", 0.9683, 0.9871, 0.2918], ["O", 0.552, 0.3681, 0.4041], ["O", 0.9582, 0.5651, 0.5599], ["Hf", 0.0208, 0.8598, 0.3227], ["Mg", 0.6311, 0.0565, 0.3849], ["Mg", 0.1697, 0.0657, 0.4031], ["O", 0.7974, 0.8723, 0.4864], ["Mg", 0.3285, 0.9254, 0.6252], ["O", 0.1958, 0.7572, 0.3688], ["Mg", 0.7506, 0.1921, 0.4755], ["O", 0.6614, 0.8234, 0.3], ["Mg", 0.8748, 0.3003, 0.829], ["Mg", 0.347, 0.9998, 0.7759], ["O", 0.4906, 0.0982, 0.3724], ["Mg", 0.1682, 0.0809, 0.5813], ["O", 0.0872, 0.0358, 0.8941], ["O", 0.474, 0.7683, 0.869], ["Mg", 0.7496, 0.4506, 0.5336], ["Mg", 0.9806, 0.4663, 0.7391], ["Hf", 0.0408, 0.2541, 0.5452], ["O", 0.5677, 0.6179, 0.6791], ["Mg", 0.5452, 0.4994, 0.4493], ["O", 0.8459, 0.6842, 0.3389], ["Mg", 0.5325, 0.1867, 0.558], ["O", 0.6398, 0.2695, 0.4935], ["O", 0.7867, 0.2579, 0.398], ["O", 0.6126, 0.9998, 0.4646], ["O", 0.0853, 0.1143, 0.5146], ["O", 0.3735, 0.2094, 0.5542], ["O", 0.9728, 0.9225, 0.6022], ["Mg", 0.9669, 0.9987, 0.674], ["Hf", 0.0297, 0.6744, 0.8265], ["Mg", 0.7429, 0.5161, 0.7777], ["Mg", 0.1538, 0.448, 0.8569], ["O", 0.4896, 0.992, 0.5747], ["Mg", 0.6171, 0.9345, 0.8268], ["Mg", 0.9398, 0.2222, 0.3997], ["O", 0.206, 0.9339, 0.5721], ["Mg", 0.5802, 0.7615, 0.7261], ["O", 0.6535, 0.7951, 0.7977], ["Mg", 0.3079, 0.7225, 0.4183], ["O", 0.8873, 0.5614, 0.431], ["Mg", 0.4805, 0.8048, 0.3046], ["O", 0.6634, 0.3479, 0.5998], ["O", 0.9999, 0.7849, 0.506], ["Mg", 0.6686, 0.6696, 0.331], ["Mg", 0.6106, 0.6806, 0.5414], ["O", 0.4445, 0.5388, 0.5756], ["Mg", 0.3449, 0.4839, 0.2853], ["O", 0.9598, 0.2163, 0.3223], ["Mg", 0.2501, 0.4713, 0.7605], ["Mg", 0.4495, 0.3462, 0.3403], ["O", 0.3485, 0.4109, 0.4698], ["Mg", 0.0417, 0.5743, 0.3903], ["O", 0.6971, 0.585, 0.5036], ["Mg", 0.0955, 0.5844, 0.5022], ["O", 0.3176, 0.1471, 0.7913], ["Mg", 0.7362, 0.4025, 0.3884], ["Mg", 0.4578, 0.8818, 0.5126], ["Mg", 0.5403, 0.4536, 0.7096], ["Mg", 0.9523, 0.0353, 0.453], ["O", 0.3797, 0.6614, 0.7609], ["Mg", 0.858, 0.2145, 0.6553], ["Mg", 0.3294, 0.755, 0.8167], ["O", 0.4902, 0.7211, 0.492], ["Mg", 0.4948, 0.6206, 0.8195], ["Mg", 0.5277, 0.9866, 0.7132], ["O", 0.9932, 0.4989, 0.3209], ["Mg", 0.8874, 0.573, 0.2897], ["Mg", 0.6153, 0.4246, 0.257], ["Mg", 0.9433, 0.8502, 0.9115], ["O", 0.4246, 0.2937, 0.6675], ["Mg", 0.2847, 0.2241, 0.4937], ["O", 0.8975, 0.7141, 0.7747], ["O", 0.8768, 0.4663, 0.8053], ["O", 0.315, 0.452, 0.8344], ["Mg", 0.4308, 0.6281, 0.6388], ["O", 0.2067, 0.026, 0.3356], ["O", 0.3949, 0.0408, 0.6952], ["O", 0.1086, 0.6614, 0.7418], ["O", 0.1856, 0.868, 0.8143], ["O", 0.0928, 0.1836, 0.4069], ["O", 0.2977, 0.0811, 0.4546], ["O", 0.2371, 0.5237, 0.6654], ["O", 0.992, 0.1793, 0.6865], ["Hf", 0.0236, 0.7639, 0.5884], ["O", 0.8111, 0.9057, 0.9032], ["O", 0.2919, 0.3641, 0.3476], ["O", 0.5331, 0.5103, 0.2953], ["O", 0.8848, 0.6775, 0.6481], ["Mg", 0.2022, 0.9082, 0.4955], ["O", 0.4574, 0.2411, 0.2722], ["O", 0.6664, 0.114, 0.6678], ["O", 0.9531, 0.7016, 0.8899], ["O", 0.7914, 0.0026, 0.3917], ["O", 0.4163, 0.9409, 0.2832], ["O", 0.472, 0.9356, 0.7852], ["O", 0.1616, 0.5255, 0.4319], ["Hf", 0.8592, 0.7191, 0.4499], ["O", 0.9928, 0.8933, 0.4085], ["O", 0.1633, 0.6194, 0.8524], ["Mg", 0.8495, 0.3035, 0.3162], ["Mg", 0.9135, 0.0796, 0.8645], ["Mg", 0.6149, 0.9551, 0.6188], ["Mg", 0.8371, 0.8533, 0.7744], ["Mg", 0.139, 0.0144, 0.8192], ["O", 0.8739, 0.1373, 0.5836], ["Mg", 0.1674, 0.661, 0.297], ["Mg", 0.2247, 0.3888, 0.4124], ["O", 0.6945, 0.0966, 0.3043], ["O", 0.1113, 0.9735, 0.7027], ["O", 0.7832, 0.5622, 0.2278], ["O", 0.492, 0.8267, 0.3837], ["Mg", 0.8492, 0.9517, 0.5596], ["Mg", 0.3304, 0.5346, 0.5185], ["O", 0.1859, 0.2645, 0.5983], ["O", 0.9389, 0.4129, 0.6638], ["O", 0.6577, 0.6786, 0.4107], ["Mg", 0.5731, 0.24, 0.6704], ["O", 0.7885, 0.8762, 0.7026], ["O", 0.1652, 0.7345, 0.6337], ["O", 0.2223, 0.3055, 0.2502], ["Mg", 0.7474, 0.7429, 0.6497], ["O", 0.772, 0.1093, 0.8345], ["H", 0.3625, 0.916, 0.2518], ["H", 0.801, 0.6511, 0.2186], ["H", 0.171, 0.2918, 0.2189], ["H", 0.3688, 0.2016, 0.2566], ["H", 0.9742, 0.2915, 0.9244], ["H", 0.4361, 0.7529, 0.9035], ["H", 0.1595, 0.0877, 0.9181], ["H", 0.7185, 0.8423, 0.8947]]}, "definitions": "The barrier for holes is the channel's valence edge less the insulator's, and that for electrons is the insulator's conduction edge less the channel's. By our own rule, the glass's valence edge passes over one filled level for every 20 anions, which in oxides usually puts it 0.2 to 0.7 eV under the highest, and with nitrogen can put it further. Its conduction edge passes over up to as many empty levels that are spread over fewer than ten atoms.", "run_times": ["r²SCAN and HSE06 on the channel in our DFT code, 2 runs (3 to 12 atoms): 24 to 45 s each on 16 vCPUs (AMD EPYC, Intel Xeon).", "melt, quench and vibrations of the glass with PET-MAD, 6 runs (126 atoms): 3,063 to 3,180 s each on 4 vCPUs (AMD EPYC).", "r²SCAN relaxation of the glass in our DFT code, 6 runs (126 atoms): 109 to 370 s each on 16 vCPUs (AMD EPYC, Intel Xeon).", "levels of the glass in our DFT code, once with HSE06 and twice with dielectric-dependent PBE0, 6 runs (126 atoms): 371 to 721 s each on 16 vCPUs (AMD EPYC).", "melt and quench of the film with PET-MAD, 16 runs (161 atoms): 1,849 to 4,138 s each on 4 vCPUs (AMD EPYC, Intel Xeon).", "relaxation of the sheet on the film with PET-MAD and D3, 16 runs (197 atoms): 452 to 980 s each on 4 vCPUs (AMD EPYC).", "r²SCAN+rVV10 relaxation of the stack in our DFT code, 16 runs (197 atoms): 108 to 332 s each on 16 vCPUs (AMD EPYC, Intel Xeon)."]}